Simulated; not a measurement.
{"formula": "KLiMnBr6", "space_group": "P312", "property": "magnetic ground state among collinear orders", "method": {"name": "r²SCAN+U+rVV10 (U = 1.7 eV on Mn)", "program": "dft", "known_error": "On oxides and halides with a U in our tests, it told rightly whether a magnet has a net moment or is an antiferromagnet in 158 of 184, missed measured ordered moments by 0.3 μB on average, and gave an order to 10 of 11 that really have none. Its competing phases and elements may have used any of our builds. Put on one zero, their energies agreed within 0.13 meV per atom in nine of ten, but about one magnetic run in fifty ended in another state."}, "notes": ["The moments are spins alone, and a site's is that within a sphere whose radius is about 0.4 of its atom's shortest bond.", "In our tests on five chlorides and bromides, the gap in r²SCAN with a U was up to 1.5 eV too narrow."], "caution": "Some of these results are doubtful; see the notes after them.", "values": {"magnetic_order": "ferromagnetic", "kind_of_order_is_decided_in_this_method": false, "net_moment_μB_per_formula_unit": 3.0, "magnetisation_T": 0.13, "site_moments_μB": {"Mn": 3.57, "Br": -0.09}, "list_of_orders": [{"order": "parallel spins", "energy_meV_per_magnetic_atom": 0}, {"order": "spins opposed in none of the Mn–Mn pairs at 6.67 Å and all at 7.03 Å", "energy_meV_per_magnetic_atom": 0.4}, {"order": "spins opposed in 1/3 of the Mn–Mn pairs at 6.67 Å and none at 7.03 Å", "energy_meV_per_magnetic_atom": 3.7}, {"order": "spins opposed in 2/3 of the Mn–Mn pairs at 6.67 Å and all at 7.03 Å", "energy_meV_per_magnetic_atom": 7.2}]}, "structure": {"cell": {"a": 6.671, "c": 7.034}, "sites": [["K", "1a", 0, 0, 0], ["Li", "1d", "1/3", "2/3", 0.5], ["Mn", "1f", "2/3", "1/3", 0.5], ["Br", "6l", 0.3785, 0.0194, 0.7063]], "relaxed_in": "r²SCAN+U+rVV10 (U = 1.7 eV on Mn)", "starting_structure": "a calculated one from the Alexandria database"}, "ground_state": {"method": "r²SCAN+U+rVV10", "program": "dft", "energy_above_hull_meV_per_atom": 121}, "notes_on_the_results": {"notes": ["By their coarse meshes of k-points, the list's energies can be several meV off.", "The magnetic order is undecided, since the lowest states are too close to rank with confidence. One of them has opposed spins and no net moment, and the values are for another.", "This is the lowest state found from five collinear starts. The list's distances and energies, per Mn, are from rougher runs with fewer k-points, on the structure relaxed from parallel spins. With the full k-points, and relaxed only where that promised a gain, the best other state lies 0.3 meV per Mn higher. The gap depends on the order: in r²SCAN+U+rVV10 and on the same k-points, another state, with opposed spins and no net moment, has a gap that is 0.07 eV wider. The list leaves out further states, from +7.2 up."]}}